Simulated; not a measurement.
{"formula": "MgV2O6", "space_group": "Pbcn", "property": "point defect", "of": {"defect": "interstitial O"}, "method": {"name": "r²SCAN supercell at one k-point, searched from several starting structures in PBEsol, corrected for its size, and set against HSE06's band edges", "program": "VASP 6.6.1, with our DFT code for the band edges and the permittivity, and pydefect 0.10.1 for the correction", "known_error": "This sort of defect wasn't checked systematically, but donors' levels deeper than 0.1 eV were 0.4 eV from measured ones on average, and anion vacancies' 0.6 eV; formation energies were 0.5 eV off for Schottky and Frenkel pairs, nearly all in halides, and a like calculation of neutral oxygen vacancies was 0.8 eV off."}, "notes": ["Charges from +2 to −2 were calculated, in a supercell of 144 atoms whose images lie 11.1 Å apart. There, at one mean-value k-point, away from Γ, VASP relaxed 16 defect structures with PBEsol, and then, with r²SCAN, the best at each charge that the defect held. A relaxation stops, often at its first step in the second functional, once it is predicted to gain under 4 meV more in the first or 8 meV in the second, and that gain is counted. One that runs out of steps may have up to 50 meV left. The size correction (after Kumagai and Oba) uses a static permittivity of 17 to 29 by axis.", "O₂ is taken as no richer than at 1000 K and 1 bar, and all else is at 0 K.", "Each charge's spin was chosen in PBEsol, at a k-point that splits degenerate levels, so a higher one may be the true one. Only its likeliest places were calculated, so a lower one may have been missed. Only the nearest neighbours are listed, so longer bonds may be left out. In such a compound of V, HSE06's gap may be too wide as well as too narrow, and the levels' depths err with it. The edges' error also passes into the formation energies of charged states, and of those with a shallow or localised carrier.", "The remaining notes are on the crystal's structure and ground state.", "A real form can lie above another if it is made at high pressure or temperature. DFT can also misrank two forms, as r²SCAN puts rutile above anatase, and hcp Co above bcc.", "In our tests on thirteen oxides of pentavalent V, the gap in r²SCAN was from 13% narrower than the measured one to 30% wider, and more often wider."], "caution": "Some of these results are doubtful; see the notes after them.", "values": {"host_band_gap_eV": 3.56, "stable_charges": [2, 1, 0], "further_charges_may_be_stable": true, "transition_levels": [{"charges": "+2/+1", "above_valence_band_eV": 1.01, "below_conduction_band_eV": 2.55}, {"charges": "+1/0", "above_valence_band_eV": 1.55, "below_conduction_band_eV": 2.01}], "formation_energy_with_fermi_level_at_valence_band_top_eV": {"+2": 0.86, "+1": 1.87, "0": 3.42}, "formation_energy_with_fermi_level_in_mid_gap_eV": 3.42, "growth_for_these_energies": {"favours_the_defect": "most", "chemical_potentials_from_elements_at_0_K_eV": {"O": -1.1}, "in_equilibrium_with": ["the phases into which the crystal would decompose, in its place", "O₂ gas at 1000 K and 1 bar"]}, "opposite_growth": {"chemical_potentials_from_elements_at_0_K_eV": {"O": -1.38}, "in_equilibrium_with": ["the phases into which the crystal would decompose, in its place", "solid Mg₂V₂O₇ from the Materials Project", "solid V₆O₁₃ from the Materials Project"], "adds_to_formation_energy_eV": 0.28}, "unpaired_electrons": {"+2": 0, "+1": 1, "0": 0}, "capture_of_a_carrier": {"charge_before": 1, "captures": "electron", "zero_phonon_line_eV": 2.01, "relaxation_energy_eV": 1.08, "mean_phonon_energy_meV": 69, "huang_rhys_factor": 15.5, "classical_barrier_to_nonradiative_capture_eV": 0.2, "emission_peak_if_radiative_eV": 0.94, "emission_width_at_300_K_eV": 0.69}}, "structure": {"cell": {"a": 13.548, "b": 5.57, "c": 4.8}, "sites": [["Mg", "4c", 0, 0.1825, 0.25], ["V", "8d", 0.1624, 0.3154, 0.7452], ["O", "8d", 0.0837, 0.1219, 0.6022], ["O", "8d", 0.0986, 0.401, 0.0476], ["O", "8d", 0.2464, 0.3617, 0.4021]], "relaxed_in": "r²SCAN", "starting_structure": "a calculated one from the Materials Project"}, "ground_state": {"method": "r²SCAN", "program": "our DFT code", "energy_above_hull_meV_per_atom": 21, "magnetic_order": "none"}, "notes_on_the_results": {"notes": ["Aligned by the mean electrostatic potential, HSE06's valence-band top lies 0.63 eV below r²SCAN's, and its conduction-band bottom 0.49 eV above r²SCAN's, whose gap is 2.45 eV with the supercell's settings. Unless it is said below, a deep level stays put while those edges move, so its depth changes by that edge's shift.", "At a charge of −2, it has 3 V at 1.92 to 2.09 Å and 3 O at 2.11 to 2.13 Å, and 2 O atoms have moved 0.7 to 0.8 Å away from it. At a charge of −1, with one unpaired electron and 63% of the atoms' spin on one V, it has 1 O at 1.43 Å. At a charge of 0, it has 1 O at 1.44 Å, and one O atom has moved 0.7 Å away from it. At a charge of +1, with one unpaired electron and 77% of the atoms' spin on two O, it has 1 O at 1.31 Å. At a charge of +2, it has 2 O at 1.43 to 1.54 Å.", "These energies put the crystal 8 meV per atom above its competing phases of other formulas, which is within the functional's error, so it is taken as level with them, which narrows the chemical potentials' range or fixes them. From its element at 0 K, whatever else that would form, it costs 1.10 eV less.", "At a charge of +1 the defect can capture an electron from the conduction-band bottom, which frees 2.01 eV. The atoms then move, by 2.4 amu^½ Å in mass-weighted distance, and give 1.08 eV to phonons, so the emission peaks at 0.94 eV. Of that relaxation, 0.19 eV is the correction for the cell's size, mostly for the ions' polarisation beyond it. The motion and its forces are only those within the cell. By the forces that set off that motion, the phonons' mean energy is 69 meV, and so the Huang–Rhys factor is 16. That makes the band 0.64 eV wide at half its height in the cold, and 0.69 eV at 300 K. The two states' parabolas cross 0.20 eV up, which is the classical barrier to capture without light. Any error in HSE06's gap passes into these energies. Stiff modes rule the phonons' mean energy, so the Huang–Rhys factor is a lower bound. The electron is taken from its band's edge, though by this method it first traps itself in this crystal, by 0.48 eV, which would lower the zero-phonon line by as much. In our tests in GaN, this method's emission peaks were 0.15 to 0.9 eV too low.", "At a charge of −1, but for the move of the conduction-band bottom to HSE06's, electrons are bound hardly more deeply than in the perfect crystal, if at all, and may lie on the host. So that charge isn't counted. Whether a charge more negative than 0 is stable isn't known, since that turns on an energy that this method can't give.", "These numbers aren't settled, and are only for information. With the Fermi level at the valence-band top, the formation energy came out at 6.13 eV at a charge of −1 and 8.90 eV at −2. Counted from the valence-band top, the runs put the level (0/−1) at 2.71 eV and the level (−1/−2) at 2.78 eV.", "The remaining notes are on the crystal's structure and ground state.", "The crystal lies 21 meV per atom above another structure of this formula, one built by analogy with a form of NiV₂O₆, in space group C2/c.", "Another structure of this formula, a measured one (COD 1522587) in space group C2/m, lies 8 meV per atom below the crystal."]}, "run_times": {"this_property": ["Our DFT code, r²SCAN single point (36 atoms, 24 k-points): 20 s on 4 vCPUs (AMD EPYC).", "Our DFT code, HSE06 single point with band energies (36 atoms, 24 k-points, bands at 2 k-points): 2.7 min on 16 vCPUs (AMD EPYC).", "Our DFT code, r²SCAN single point with band energies (36 atoms, 64 k-points, bands at 4 k-points): 12 s on 16 vCPUs (AMD EPYC).", "Our DFT code, r²SCAN DFPT Γ-point phonons, permittivity and Born charges with their ground state (36 atoms, 40 k-points, further k-points of its own for the field's response): 2.1 min on 16 vCPUs (AMD EPYC).", "pydefect, finite-size charge corrections, 25 runs: 2 to 8 s each on 4 vCPUs, summing to 88 s.", "Its runs, timed or not, include those on the perfect crystal, and any on an element, but not those behind its hull of competing phases."]}}